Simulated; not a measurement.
{"formula": "Mg2MnAsO6", "space_group": "P1", "property": "Bader charges", "method": {"name": "r²SCAN+U (U = 1.7 eV on Mn), with Bader's analysis of the density", "program": "our DFT code", "known_error": "In our tests on over 100 crystals, our DFT code's and VASP's mean charges of an element differed by 0.01 e in the median, and by about 0.3 e at most, in perchlorates, where our DFT code's match a calculation with all the electrons."}, "notes": ["Sites are numbered by element in the order of the structure's list, and are given only where an element's atoms differ by 0.05 e or more.", "A Bader charge is not an oxidation state: in a salt it's usually smaller, and in an alloy it also counts how the atoms share the space.", "Our own script averages the atoms' charges, and gives any maximum of the density on a bond between two like atoms of a non-metal or metalloid to those atoms.", "The remaining notes are on the crystal's structure and ground state.", "In our tests on oxides, the gap in r²SCAN with a U missed measured ones by 0.5 eV on average, and was about as often too wide as too narrow.", "r²SCAN+U can choose the wrong magnetic order, or give one to a crystal that really has none."], "structure": {"cell": {"a": 4.936, "b": 5.054, "c": 5.236, "alpha": 62.54, "beta": 89.83, "gamma": 61.69}, "sites": [["Mg", "1a", 0, 0, 0], ["Mg", "1a", 0.4881, 0.0138, 0.4838], ["Mn", "1a", 0.2749, 0.4451, 0.8553], ["As", "1a", 0.7862, 0.4241, 0.3743], ["O", "1a", 0.0536, 0.2727, 0.1611], ["O", "1a", 0.1624, 0.2637, 0.6544], ["O", "1a", 0.424, 0.5209, 0.1594], ["O", "1a", 0.5695, 0.5253, 0.65], ["O", "1a", 0.697, 0.8619, 0.1847], ["O", "1a", 0.8845, 0.973, 0.6316]], "relaxed_in": "r²SCAN+U (U = 1.7 eV on Mn)", "starting_structure": "a calculated one from the Alexandria database"}, "values": {"mean_charges_e": {"Mg": 1.76, "Mn": 1.84, "As": 2.84, "O": -1.37}, "charges_of_unlike_sites_e": {"O1": -1.37, "O2": -1.34, "O3": -1.37, "O4": -1.33, "O5": -1.4, "O6": -1.4}, "mean_basin_volumes_Å3": {"Mg": 4.6, "Mn": 8.0, "As": 6.0, "O": 12.5}}, "ground_state": {"method": "r²SCAN+U", "program": "our DFT code", "energy_above_hull_meV_per_atom": 92, "magnetic_order": "antiferromagnetic"}, "run_times": {"this_property": ["Our DFT code, r²SCAN+U single point with Bader charges (20 atoms, 192 k-points, spin-polarised): 56 s on 16 vCPUs (AMD EPYC)."]}}